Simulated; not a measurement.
{"formula": "RbTl2MgF5", "space_group": "Immm", "property": "refractive index and optical absorption", "method": {"name": "r²SCAN by independent particles, moved to HSE06's gap, without excitons, local fields, phonons or spin–orbit coupling", "program": "dft", "known_error": "In our tests on 54 crystals with direct gaps over 1.2 eV, it missed the refractive index measured below the gap by 3% on average, while Abbe numbers were about a quarter too high, and absorption near the edge was often only half the measured."}, "notes": ["If p, d or f levels of Tl form a band edge, spin–orbit coupling mixes them, which can brighten a weak or forbidden transition, though not one that parity forbids, and can shrink the spread between polarisations.", "The onsets rest on HSE06's gap, which is too narrow in such halides, and leave out excitons, which lower a real edge and so take back part of that error. In our tests on five, that gap lay from 1.5 eV under the measured edge of absorption to 0.3 above it.", "In our tests on five halides of Tl or Pb, HSE06's gap with the coupling was 0.4 to 1.0 eV narrower than the measured one.", "Coordinates of k are in the reciprocal axes of the conventional cell.", "The remaining notes are on the crystal's structure and ground state.", "Without spin–orbit coupling, the gap in r²SCAN of a halide of Tl or Pb is typically about 10% too narrow.", "With spin–orbit coupling a gap in r²SCAN is usually too narrow, so it needn't be nearer the real one than the gap without."], "caution": "Some of these results are doubtful; see the notes after them.", "values": {"refractive_index_at_long_wavelengths": 1.75, "electronic_permittivity": 3.06, "refractive_index_at_589_nm": 1.79, "refractive_index_at_589_nm_by_polarisation": {"along a": 1.83, "along b": 1.8, "along c": 1.74}, "birefringence_at_long_wavelengths": 0.069, "birefringence_at_589_nm": 0.088, "abbe_number": 25, "onset_of_direct_absorption_at_1_per_μm_eV": 4.78, "onset_above_band_gap_eV": 0.19, "onset_of_direct_absorption_at_10_per_μm_eV": 4.86, "direct_absorption_at_589_nm_per_μm": 0, "efficiency_of_an_ideal_solar_cell_0.5_μm_thick_by_direct_absorption_percent": 0.0}, "structure": {"cell": {"a": 3.924, "b": 6.227, "c": 13.187}, "sites": [["Rb", "2a", 0, 0, 0], ["Tl", "4j", 0.5, 0, 0.291], ["Mg", "2c", 0.5, 0.5, 0], ["F", "2d", 0.5, 0, 0.5], ["F", "8l", 0, 0.2227, 0.3911]], "relaxed_in": "r²SCAN", "starting_structure": "a calculated one from the Alexandria database"}, "ground_state": {"method": "r²SCAN", "program": "dft", "energy_above_hull_meV_per_atom": 29, "magnetic_order": "none"}, "notes_on_the_results": {"notes": ["Every transition is moved up by 0.63 eV, which makes the least direct gap 4.69 eV, as in HSE06. The band gap in HSE06 is 4.59 eV, and without phonons nothing is absorbed between the two.", "The transition across r²SCAN's least direct gap, at the zone-boundary point k = (0.5, 0.5, 0), is forbidden or nearly so: its Kane energy 2|p|²/m is under 0.01 eV. The first transition at that point whose mean Kane energy is 1 eV or more lies 0.11 eV higher.", "Some polarisation reaches 1 per μm at 4.77 eV, and at 5.19 eV all of them do, a spread of 0.42 eV. By axis, it is first reached at 4.77 eV along a, 4.79 eV along b and 5.19 eV along c.", "Up to 12 eV, the mean ε₂, smoothed by 0.1 eV, has peaks of 4.1 at 5.5 eV and 2.9 at 8.0 eV.", "Spin–orbit coupling, which is left out, narrows the least direct gap by 0.15 eV, and may move the onsets by as much."]}, "run_times": {"this_property": ["HSE06 single point with band energies (9 atoms, 45 k-points, bands at 7 k-points): 17 s on 16 vCPUs (Intel Xeon).", "r²SCAN single point with independent-particle optics (9 atoms, 120 k-points, 60-point k-mesh for the optics, 73 bands, k·p interpolation between the k-points): 39 s on 4 vCPUs (Intel Xeon).", "r²SCAN single point with independent-particle optics (9 atoms, 120 k-points, 1 k-point for the optics, 18 empty bands): 9 s on 4 vCPUs (Intel Xeon).", "Together these used 7.7 vCPU-minutes."]}}